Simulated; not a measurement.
{"material": "amorphous SiO₂/largely crystalline HfO₂ with an oxide layer of 75% Mg and 25% B", "family": "dipole layers between amorphous silica and largely crystalline hafnia", "design": {"dopant": "Mg", "codopant": "B", "share": 25}, "added_cations_1e14_per_cm2": {"B": 1.81, "Mg": 5.44}, "method": "Learned potentials made this structure. NEP89 quenched the two films, and PET-MAD relaxed them, and then, with every mass set to 25 u, melted the middle of the stack at 5000 K, held it at 3200 K for 4.5 ps, cooled it to 1400 K in 9 ps and then to 100 K, and relaxed it. r²SCAN at 500 eV (PAW, Γ point, dipole correction) then relaxed it for up to 12 steps, towards 0.12 eV/Å. Atoms tagged 0 stayed where the potentials put them, and those tagged 2 moved as one body. The undoped stacks' and crystalline oxides' values were calculated beforehand in the DFT code, with the same PAW files. A threshold shift is the vacuum step of a blank, which is the same stack with a layer of HfO₂, less this stack's.", "check_against_measurements": "This method missed its check: for six elements, differences between mean shifts were 0.32 V off, where 0.25 was allowed and predicting no change gives 0.44. That supports a large change's direction, and not its size. The other quantities are unchecked.", "limits": "There is no silicon channel, gate metal or fixed charge, and the layer was put at the interface by hand. The potentials have no explicit long-range electrostatics. PET-MAD's energies favour large dipoles more than r²SCAN's do, so it probably exaggerates differences between layers. The slab's free faces can set its gap. The melt's height is fixed by an assumed volume for each oxide, which the added thickness mostly repeats.", "note": "This is one small glass. Its step scatters from glass to glass by 0.6 to 1.2 V, depending on the layer, so only the mean of many is a prediction. A state's shares are as the DFT code divides it among the atoms, and another division would give other shares.", "zero_of_the_shifts": "The blank only adds HfO₂ to HfO₂, which should shift nothing, yet its vacuum step lies 0.26 ± 0.05 V from that of the stack with no layer, for an unknown cause. So the zero of these shifts is unsure by about that much, and those from the blank were mostly more negative than the measured ones. This layer's mean shift is negative from the blank and positive from the stack with no layer, so the calculation doesn't show which way it moves a threshold.", "threshold_shift_of_all_cells_V": {"mean": -0.248, "standard_error": 0.075, "cells": 127, "mean_from_the_stack_with_no_layer": 0.017}, "r2SCAN": {"vacuum_step_hafnia_less_silica_eV": -1.956, "slab_gap_eV": 2.569, "highest_filled_state_shares": {"O": 0.94, "Si": 0.04, "Hf": 0.0, "Mg": 0.03, "B": 0.0}, "lowest_empty_state_shares": {"O": 0.39, "Si": 0.0, "Hf": 0.6, "Mg": 0.0, "B": 0.01}, "threshold_shift_V": 1.16, "largest_force_left_eV_per_angstrom": 0.058, "dopants": {"B": {"effective_coordination_number": 2.91, "oxygen_bond_angstrom": 1.373, "share_of_its_oxygens_on_Si": 0.0, "share_of_its_oxygens_on_Hf": 0.5}, "Mg": {"effective_coordination_number": 4.28, "oxygen_bond_angstrom": 2.039, "share_of_its_oxygens_on_Si": 0.5, "share_of_its_oxygens_on_Hf": 0.5}}, "Si_O_Si_bridges": 44, "oxygens_on_one_Si": 8, "O_O_bonds": 0}, "structure_from_the_learned_potentials": {"cell_angstrom": [10.5, 10.5, 28.0], "elements": "O Si O O Si O O O Si O O O Si Si O O Si O O Si Si Si O O O O O O O Si Si O O Si O Si Si O Si O O O O O O O Si O O Si O Si O Si O Si O O O Si O O O Si O O Si Si O O O O O O Hf O O Hf O Hf O Hf O O Hf O O O O O O Hf O O Hf Hf O O Hf O Hf O O O O O O Hf Hf Hf O Hf O Hf Hf O Hf O O O O Hf O O O Hf Hf O O Hf O O O Hf O O Hf O O O Hf O O O O Mg O O B O O B O Mg Mg Mg O O Mg O Mg", "tags": "11101001111001111000000001101101110011010000100011111010011010010000101122212222121121212211212111112211211111222112112211221221122212111222122111111111111111111", "positions_angstrom": [[1.315, 10.234, 11.425], [10.22, 9.853, 11.648], [5.975, 6.173, 9.083], [5.727, 4.44, 7.271], [4.991, 8.759, 11.189], [9.86, 3.636, 5.871], [4.069, 10.345, 7.61], [7.841, 7.694, 10.519], [1.374, 2.772, 13.367], [6.78, 3.781, 9.562], [7.885, 8.167, 13.256], [3.89, 1.062, 5.267], [5.192, 7.603, 6.055], [6.032, 1.064, 10.929], [0.94, 4.693, 9.969], [3.218, 5.777, 9.124], [1.61, 6.001, 9.223], [2.062, 2.992, 5.62], [9.553, 6.292, 6.029], [6.739, 4.906, 8.429], [4.602, 10.347, 6.065], [10.162, 10.208, 6.497], [0.714, 2.523, 7.807], [4.682, 3.587, 5.183], [3.867, 2.398, 7.526], [7.614, 5.778, 12.534], [2.373, 1.937, 12.299], [0.279, 1.008, 5.7], [8.864, 2.215, 8.927], [8.498, 8.644, 9.386], [3.622, 2.554, 5.906], [1.303, 7.244, 10.238], [6.105, 9.924, 10.924], [7.294, 7.253, 12.048], [6.201, 0.14, 6.232], [4.479, 6.776, 8.899], [0.953, 7.186, 11.818], [0.603, 1.765, 10.227], [4.22, 1.172, 8.552], [3.075, 1.051, 9.756], [7.399, 4.626, 5.295], [4.439, 8.884, 5.357], [8.222, 4.952, 7.742], [5.248, 6.187, 5.261], [5.152, 1.63, 12.09], [1.017, 6.368, 7.737], [5.783, 4.693, 5.678], [9.318, 7.638, 8.365], [0.086, 5.829, 12.132], [10.439, 4.477, 11.251], [3.861, 9.43, 12.154], [1.946, 1.119, 10.891], [9.469, 0.312, 12.685], [8.778, 4.847, 6.196], [5.579, 1.377, 9.362], [7.301, 9.563, 6.735], [8.658, 9.953, 5.956], [0.194, 3.32, 12.39], [1.607, 8.352, 15.012], [10.303, 7.266, 7.121], [7.515, 1.784, 11.098], [10.142, 0.188, 8.051], [4.367, 7.405, 7.426], [8.035, 2.946, 10.101], [7.586, 9.566, 8.337], [0.325, 8.695, 6.467], [10.347, 1.604, 8.819], [0.586, 2.57, 6.192], [8.995, 4.053, 10.762], [6.732, 8.081, 6.332], [9.427, 9.68, 10.25], [4.335, 8.089, 9.861], [8.751, 9.358, 20.802], [5.251, 6.635, 21.002], [1.752, 8.109, 22.387], [4.567, 7.961, 17.566], [3.493, 1.713, 22.811], [10.498, 0.272, 21.281], [5.244, 4.105, 20.805], [10.498, 5.521, 21.288], [9.544, 7.81, 17.875], [5.253, 8.108, 22.392], [1.66, 0.67, 16.762], [8.928, 3.927, 14.725], [6.999, 0.271, 21.289], [3.82, 2.766, 17.745], [6.997, 1.71, 22.816], [0.154, 2.791, 18.802], [0.001, 9.404, 22.754], [1.749, 6.634, 21.0], [4.106, 2.284, 15.232], [5.121, 6.902, 16.049], [1.748, 1.385, 20.995], [10.384, 0.039, 19.175], [8.745, 2.857, 22.392], [0.022, 1.192, 17.619], [3.774, 0.151, 18.78], [9.1, 2.567, 16.748], [8.726, 3.743, 18.741], [6.925, 2.796, 18.138], [1.746, 2.857, 22.389], [7.004, 9.404, 22.765], [5.024, 8.249, 14.671], [10.296, 6.83, 14.872], [3.501, 6.965, 22.811], [3.462, 5.082, 19.152], [1.715, 4.309, 16.776], [5.188, 4.001, 18.6], [3.33, 8.548, 13.851], [3.676, 0.916, 16.773], [10.498, 1.71, 22.812], [3.499, 5.522, 21.286], [8.75, 6.635, 21.001], [7.276, 1.227, 16.678], [1.554, 4.362, 18.719], [8.748, 1.388, 20.999], [8.056, 6.611, 17.649], [7.172, 6.713, 15.908], [3.503, 9.407, 22.763], [0.002, 6.962, 22.816], [5.588, 0.135, 16.847], [8.705, 9.339, 18.772], [5.256, 9.355, 20.806], [5.249, 1.384, 21.002], [7.17, 5.226, 19.05], [8.752, 8.108, 22.389], [6.998, 5.52, 21.29], [10.375, 5.302, 19.165], [2.239, 7.062, 12.787], [3.498, 0.271, 21.285], [6.989, 4.153, 22.766], [1.755, 9.356, 20.802], [0.618, 1.766, 14.366], [5.245, 2.859, 22.391], [7.024, 0.095, 19.157], [3.476, 6.019, 15.177], [5.341, 9.422, 18.651], [8.74, 4.107, 20.808], [7.003, 6.961, 22.817], [1.746, 4.106, 20.806], [3.427, 4.078, 15.83], [10.491, 4.153, 22.762], [3.494, 4.156, 22.763], [8.815, 0.098, 17.165], [5.132, 4.888, 16.83], [1.572, 5.977, 14.377], [5.671, 7.519, 11.955], [9.996, 9.281, 15.095], [9.018, 3.802, 16.02], [7.05, 8.08, 18.582], [3.19, 10.425, 14.721], [0.217, 8.126, 15.006], [8.937, 4.813, 16.989], [8.411, 9.791, 14.035], [8.47, 6.282, 14.197], [9.116, 2.092, 13.667], [10.484, 8.376, 12.286], [7.72, 1.07, 14.803], [4.022, 1.239, 13.484], [2.155, 3.999, 14.071], [1.164, 10.429, 14.94]]}, "structure_after_r2SCAN": {"cell_angstrom": [10.5, 10.5, 28.0], "elements": "O Si O O Si O O O Si O O O Si Si O O Si O O Si Si Si O O O O O O O Si Si O O Si O Si Si O Si O O O O O O O Si O O Si O Si O Si O Si O O O Si O O O Si O O Si Si O O O O O O Hf O O Hf O Hf O Hf O O Hf O O O O O O Hf O O Hf Hf O O Hf O Hf O O O O O O Hf Hf Hf O Hf O Hf Hf O Hf O O O O Hf O O O Hf Hf O O Hf O O O Hf O O Hf O O O Hf O O O O Mg O O B O O B O Mg Mg Mg O O Mg O Mg", "tags": "11101001111001111000000001101101110011010000100011111010011010010000101122212222121121212211212111112211211111222112112211221221122212111222122111111111111111111", "positions_angstrom": [[1.372, 10.069, 11.271], [10.301, 9.701, 11.59], [5.974, 6.173, 9.083], [5.727, 4.44, 7.271], [5.034, 8.747, 11.178], [9.86, 3.636, 5.871], [4.069, 10.345, 7.61], [7.807, 7.651, 10.487], [1.456, 2.584, 13.327], [6.808, 3.797, 9.582], [7.974, 8.03, 13.22], [3.89, 1.062, 5.267], [5.192, 7.603, 6.055], [6.067, 1.049, 10.887], [0.991, 4.61, 9.929], [3.24, 5.744, 9.099], [1.63, 5.942, 9.187], [2.062, 2.992, 5.62], [9.553, 6.292, 6.029], [6.739, 4.906, 8.429], [4.602, 10.347, 6.065], [10.162, 10.208, 6.497], [0.714, 2.523, 7.807], [4.682, 3.587, 5.183], [3.867, 2.398, 7.526], [7.604, 5.678, 12.456], [2.416, 1.722, 12.269], [0.279, 1.008, 5.7], [8.87, 2.228, 8.909], [8.477, 8.612, 9.37], [3.622, 2.554, 5.906], [1.315, 7.164, 10.214], [6.135, 9.904, 10.881], [7.31, 7.171, 12.014], [6.201, 0.14, 6.232], [4.479, 6.776, 8.899], [1.04, 7.055, 11.796], [0.613, 1.693, 10.227], [4.22, 1.172, 8.552], [3.096, 1.008, 9.735], [7.399, 4.626, 5.295], [4.439, 8.884, 5.357], [8.222, 4.952, 7.742], [5.248, 6.187, 5.261], [5.187, 1.603, 12.049], [1.017, 6.368, 7.737], [5.783, 4.693, 5.678], [9.318, 7.638, 8.365], [0.184, 5.696, 12.133], [10.528, 4.356, 11.233], [3.952, 9.41, 12.22], [1.955, 1.001, 10.839], [9.595, 0.158, 12.656], [8.778, 4.847, 6.196], [5.6, 1.373, 9.332], [7.301, 9.563, 6.735], [8.658, 9.953, 5.956], [0.299, 3.186, 12.356], [1.774, 8.048, 14.969], [10.303, 7.266, 7.121], [7.556, 1.748, 11.071], [10.142, 0.188, 8.051], [4.367, 7.405, 7.426], [8.056, 2.942, 10.099], [7.586, 9.566, 8.337], [0.325, 8.695, 6.467], [10.347, 1.604, 8.819], [0.586, 2.57, 6.192], [9.056, 3.989, 10.791], [6.732, 8.081, 6.332], [9.438, 9.593, 10.243], [4.328, 8.072, 9.886], [8.902, 8.977, 20.686], [5.402, 6.254, 20.885], [1.903, 7.729, 22.271], [4.691, 7.568, 17.528], [3.644, 1.333, 22.694], [10.649, -0.108, 21.164], [5.395, 3.725, 20.688], [10.649, 5.141, 21.171], [9.71, 7.493, 17.766], [5.404, 7.728, 22.275], [1.79, 0.383, 16.691], [9.02, 3.65, 14.62], [7.15, -0.11, 21.172], [4.0, 2.428, 17.661], [7.148, 1.33, 22.7], [0.301, 2.452, 18.666], [0.152, 9.024, 22.638], [1.9, 6.254, 20.883], [4.21, 1.972, 15.133], [5.283, 6.591, 15.975], [1.899, 1.005, 20.879], [10.512, -0.284, 19.05], [8.896, 2.477, 22.276], [0.125, 0.859, 17.484], [3.904, -0.211, 18.704], [9.219, 2.255, 16.626], [8.886, 3.408, 18.626], [7.075, 2.467, 18.05], [1.896, 2.476, 22.272], [7.155, 9.024, 22.648], [5.19, 8.035, 14.7], [10.409, 6.606, 14.809], [3.652, 6.584, 22.694], [3.616, 4.74, 19.051], [1.914, 4.003, 16.681], [5.339, 3.677, 18.484], [3.511, 8.283, 13.835], [3.806, 0.6, 16.691], [10.649, 1.33, 22.696], [3.65, 5.141, 21.17], [8.901, 6.255, 20.884], [7.373, 0.924, 16.594], [1.708, 4.022, 18.607], [8.899, 1.007, 20.882], [8.233, 6.285, 17.541], [7.339, 6.412, 15.814], [3.654, 9.027, 22.646], [0.153, 6.582, 22.699], [5.707, -0.204, 16.762], [8.847, 9.01, 18.651], [5.407, 8.975, 20.69], [5.4, 1.003, 20.886], [7.337, 4.896, 18.944], [8.903, 7.728, 22.272], [7.149, 5.14, 21.173], [10.52, 4.954, 19.05], [2.371, 6.898, 12.696], [3.649, -0.109, 21.169], [7.14, 3.773, 22.649], [1.906, 8.976, 20.685], [0.724, 1.568, 14.332], [5.396, 2.478, 22.274], [7.161, -0.259, 19.062], [3.646, 5.765, 15.059], [5.476, 9.069, 18.542], [8.891, 3.727, 20.691], [7.154, 6.58, 22.7], [1.897, 3.725, 20.689], [3.592, 3.789, 15.688], [10.642, 3.772, 22.645], [3.645, 3.776, 22.646], [8.901, -0.226, 17.05], [5.287, 4.563, 16.711], [1.718, 5.781, 14.314], [5.689, 7.508, 11.976], [10.185, 9.062, 15.046], [9.142, 3.498, 15.91], [7.2, 7.744, 18.453], [3.316, 10.133, 14.707], [0.374, 7.882, 14.969], [9.1, 4.496, 16.884], [8.588, 9.603, 14.011], [8.564, 6.135, 14.084], [9.182, 1.898, 13.571], [10.581, 8.247, 12.274], [7.803, 0.838, 14.723], [4.106, 0.892, 13.36], [2.274, 3.801, 13.997], [1.317, 10.2, 14.845]]}, "run_times": ["melt and quench of 2 cells with the learned potential PET-MAD, 64 runs (161 atoms): 2,740 to 5,607 s each on 4 vCPUs (AMD EPYC, Intel Xeon).", "r²SCAN relaxation, 128 runs (161 atoms): 110 to 922 s each on 16 vCPUs (AMD EPYC, Intel Xeon).", "HSE06 single point, 4 runs (161 atoms): 529 to 701 s each on 16 vCPUs (AMD EPYC, Intel Xeon)."]}